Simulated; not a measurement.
{"formula": "Ca2Au2InAl3", "space_group": "Cm", "property": "electric field gradients and quadrupole couplings", "method": {"name": "r²SCAN", "program": "dft", "known_error": "These runs use's own PAW data, which differ from the ground state's."}, "notes": ["The gradients are for atoms at rest. Vzz is the tensor's principal value of largest size. A coupling is the size of eQVzz/h, for the isotope's tabulated quadrupole moment Q (Stone, IAEA, INDC(NDS)-0833, 2021). A site's number counts its element's sites in the structure's order.", "Spin–orbit coupling is left out, which can move the gradients at and beside Au and In. In our tests it moved some heavy elements' by next to nothing, and Bi's in Bi₂Se₃ by over half."], "caution": "Some of these results are doubtful; see the notes after them.", "values": {"sites": {"Ca1": {"Vzz_1e21_V_per_m2": -2.46, "asymmetry": 0.98, "isotope": "43Ca", "quadrupole_coupling_size_MHz": 2.43, "highest_NQR_line_MHz": 0.467}, "Ca2": {"Vzz_1e21_V_per_m2": 2.71, "asymmetry": 0.6, "isotope": "43Ca", "quadrupole_coupling_size_MHz": 2.68, "highest_NQR_line_MHz": 0.552}, "Au1": {"Vzz_1e21_V_per_m2": -10.3, "asymmetry": 0.38, "Vzz_axis": "along b", "isotope": "197Au", "quadrupole_coupling_size_MHz": 136, "highest_NQR_line_MHz": 69.6}, "Au2": {"Vzz_1e21_V_per_m2": 6.15, "asymmetry": 0.19, "Vzz_axis": "at 15° to its shortest bond (to Al)", "isotope": "197Au", "quadrupole_coupling_size_MHz": 81.3, "highest_NQR_line_MHz": 40.9}, "In": {"Vzz_1e21_V_per_m2": -4.56, "asymmetry": 0.6, "isotope": "115In", "quadrupole_coupling_size_MHz": 85.1, "highest_NQR_line_MHz": 13.8}, "Al1": {"Vzz_1e21_V_per_m2": 1.37, "asymmetry": 0.32, "isotope": "27Al", "quadrupole_coupling_size_MHz": 4.87, "highest_NQR_line_MHz": 1.43}, "Al2": {"Vzz_1e21_V_per_m2": 1.36, "asymmetry": 0.45, "isotope": "27Al", "quadrupole_coupling_size_MHz": 4.81, "highest_NQR_line_MHz": 1.39}, "Al3": {"Vzz_1e21_V_per_m2": 1.85, "asymmetry": 0.56, "isotope": "27Al", "quadrupole_coupling_size_MHz": 6.55, "highest_NQR_line_MHz": 1.86}}}, "structure": {"cell": {"a": 10.521, "b": 4.41, "c": 7.193, "beta": 90.42}, "sites": [["Ca", "2a", 0, 0, 0], ["Ca", "2a", 0.1455, 0, 0.515], ["Au", "2a", 0.2794, 0, 0.004], ["Au", "2a", 0.8548, 0, 0.5289], ["In", "2a", 0.4459, 0, 0.3125], ["Al", "2a", 0.4298, 0, 0.709], ["Al", "2a", 0.71, 0, 0.8217], ["Al", "2a", 0.7238, 0, 0.2065]], "relaxed_in": "r²SCAN", "starting_structure": "a calculated one from the Open Quantum Materials Database"}, "ground_state": {"method": "r²SCAN", "program": "dft", "energy_above_hull_meV_per_atom": 33, "magnetic_order": "none"}, "notes_on_the_results": {"notes": ["By Löwdin's projections in the DFT code, Au1's d orbitals hold 9.54 electrons, and dxy + dx²−y² − (dxz + dyz)/2 − dz² is +0.02, with z along the axis of Vzz; Au2's d orbitals hold 9.55 electrons, and dxy + dx²−y² − (dxz + dyz)/2 − dz² is +0.03, with z along the axis of Vzz. These counts move charge from anions to cations, so they compare only between sites with like neighbours, and to about 0.03 electron. A positive imbalance makes Vzz more positive, but uneven p orbitals, which aren't counted, often outweigh it.", "The gradient at Au1 and Au2 is less sure than the known error says. Those of linear gold(I) were 11 to 38% too small, and those of square-planar gold(III) up to 1.9 mm/s off, most of all where the measured one is near zero.", "At Ca1, Ca2, In, Al1, Al2 and Al3, a coarser mesh of k-points may change the gradient by up to a quarter, or by 0.04 × 10²¹ V/m² where it is small.", "Where the asymmetry is near 1, Vzz's sign and axis say little."]}, "run_times": {"this_property": ["r²SCAN single point with electric field gradients (8 atoms, 2,304 k-points): 3.6 min on 4 vCPUs (Intel Xeon).", "r²SCAN single point with electric field gradients on a coarser k-mesh as a check (8 atoms, 1,080 k-points): 2.6 min on 4 vCPUs (Intel Xeon).", "r²SCAN single point (8 atoms, 576 k-points): 18 s on 16 vCPUs (AMD EPYC).", "Together these used 29 vCPU-minutes."]}}